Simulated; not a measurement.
{"material": "amorphous Hf₅₇Al₃₆Zr₇ oxide", "family": "amorphous high-κ oxides", "design": {"base": "Hf", "second": "Al", "second_percent": 36, "third": "Zr", "third_percent": 7, "fourth": null, "fourth_percent": 0, "nitrogen": 0}, "nominal_atomic_percent": {"Al": 12.77, "Hf": 20.21, "O": 64.54, "Zr": 2.48}, "method": "One cell of this glass, which learned potentials quenched from the melt and DFT then relaxed. One cell's values scatter about the glass's. Springs kept the hot anions from pairing. So fast a quench leaves more disorder than a real glass has, and the composition may really crystallise or unmix. VASP then calculated the cells in r²SCAN+rVV10 at one k-point, without spin. A cell counts as relaxed if no force is over 0.15 eV/Å. A learned potential proposes how the ions follow a strain or a field, and directions in which it slides are pinned. That can leave one cell's modulus a fifth too high. The moduli are Voigt's averages, an upper bound. Neighbours are counted within 1.32 times the cation's usual distance to its three nearest anions, and their means are over the cations. The mean bond length averages each kind of bond's median. The formation energy is from the elements' crystals and molecules, whose runs had their own cutoff and k-meshes, with no correction. The electrons' responses are plain r²SCAN's. The spectrum is of independent electrons on a finer mesh, with the empty bands raised by HSE06's shift. Tauc's line is fitted where α is 30,000 to 200,000 per cm, and no gap is given where it ends well below the cells' lowest transitions. The index is at 633 nm, from ε∞ in a finite field, with that spectrum's dispersion.", "check_against_measurements": {"summary": "Against measurements on dense films and bulk glasses of oxides and oxynitrides, this method's mean error, and its root-mean-square error in a change, were: density 1% low and 5% (45 cases); Young's modulus 18% low and 21% (29 cases); index 1% high and 3% (34 cases); dielectric constant κ 3% low and 37% (76 cases); Tauc gap 13% low and 23% (31 cases, and 1 with no value). Over amorphous materials of all sorts, they were 1% high and 2% for 50 bond lengths, and 1% high and 13% for 53 coordination numbers. No formation energy or thermal conductivity was compared.", "properties": {"density": {"bar": "met", "least_change_taken_as_resolved": "12%"}, "Young's modulus": {"bar": "missed, with an error in a change of 21% (23% among films), against a bar of 11% and 64% for predicting no change", "least_change_taken_as_resolved": "26%"}, "refractive index": {"bar": "missed, with an error in a change of 4.1% among films, against a bar of 3.5% and 19% for predicting no change", "least_change_taken_as_resolved": "7%"}, "dielectric constant κ": {"bar": "missed, with an error in a change of 37% (45% among films), against a bar of 15% and 90% for predicting no change", "least_change_taken_as_resolved": "57%"}, "Tauc gap": {"bar": "missed, with an error in a change of 23%, against a bar of 9% and 39% for predicting no change", "least_change_taken_as_resolved": "26%"}, "mean bond length": {"bar": "missed, with an error in a change of 2.7% among films, against a bar of 2% and 22% for predicting no change", "least_change_taken_as_resolved": "4%"}, "mean coordination number": {"bar": "missed, with an error in a change of 13% (15% among films), against a bar of 10% and 69% for predicting no change", "least_change_taken_as_resolved": "17%"}}}, "atoms_in_the_cell": {"Al": 14, "Hf": 21, "O": 67, "Zr": 2}, "density_g_per_cm3": 6.956, "youngs_modulus_gpa": 116.015, "mean_coordination": 5.73, "mean_bond_length_angstrom": 2.014, "formation_energy_ev_per_atom": -3.526, "static_dielectric_constant": 15.015, "refractive_index": 1.927, "tauc_gap_ev": 5.533, "bulk_modulus_gpa": 113.514, "shear_modulus_gpa": 43.626, "electronic_dielectric_constant": 3.619, "hse06_gap_between_levels_at_gamma_ev": 5.386, "failures": [], "structure_from_the_learned_potential": {"cubic_cell_side_angstrom": 10.908, "positions_angstrom": {"Al": [[8.213, 9.058, 1.779], [4.955, 10.247, 2.389], [10.811, 5.309, 7.78], [8.111, 6.147, 7.401], [5.8, 8.04, 1.274], [10.809, 3.088, 3.291], [10.221, 9.986, 10.455], [7.654, 10.186, 8.475], [10.252, 4.281, 0.125], [1.373, 5.324, 1.604], [9.802, 8.298, 8.185], [4.188, 1.537, 6.83], [0.806, 7.022, 10.019], [5.784, 7.478, 8.896]], "Hf": [[3.661, 6.163, 10.395], [4.285, 3.191, 0.802], [8.763, 8.853, 5.25], [2.881, 7.021, 7.279], [5.102, 4.833, 6.728], [0.739, 1.734, 0.595], [1.246, 2.393, 5.95], [8.834, 1.26, 5.927], [0.796, 7.049, 4.72], [5.08, 7.802, 4.723], [7.286, 5.468, 10.734], [2.572, 9.803, 5.05], [2.418, 3.679, 8.589], [6.386, 2.167, 9.004], [2.542, 9.419, 10.882], [10.865, 10.41, 2.942], [1.015, 10.67, 7.876], [5.57, 5.159, 3.014], [4.288, 9.795, 7.974], [8.488, 4.23, 5.141], [9.139, 6.315, 2.769]], "O": [[9.741, 4.499, 3.559], [7.3, 3.837, 9.687], [0.469, 3.756, 1.623], [10.616, 9.402, 7.139], [2.044, 6.012, 9.03], [9.781, 2.52, 0.104], [4.881, 6.006, 8.374], [1.16, 10.496, 1.018], [4.059, 10.747, 6.166], [9.672, 6.925, 4.777], [2.825, 7.579, 5.1], [5.842, 4.715, 1.024], [4.756, 0.993, 2.585], [1.415, 0.35, 5.982], [4.273, 9.431, 3.83], [2.762, 10.537, 9.24], [0.341, 5.792, 0.243], [0.85, 3.867, 7.282], [3.785, 8.062, 9.163], [5.175, 7.095, 2.643], [9.387, 5.088, 6.795], [10.41, 6.784, 8.787], [4.903, 5.712, 4.854], [9.464, 10.709, 4.474], [3.073, 5.167, 1.192], [7.477, 5.405, 3.603], [3.886, 4.158, 9.919], [4.796, 7.995, 6.752], [6.95, 8.419, 4.728], [5.377, 1.983, 10.679], [8.029, 10.43, 6.73], [8.551, 7.798, 7.032], [9.492, 10.074, 1.134], [0.941, 6.487, 6.649], [10.045, 4.298, 9.214], [0.583, 8.84, 9.868], [8.893, 5.15, 0.968], [6.557, 9.578, 1.951], [0.732, 8.984, 4.302], [0.63, 6.29, 2.88], [1.995, 0.154, 3.513], [4.293, 9.279, 1.012], [5.213, 0.681, 8.134], [9.256, 8.514, 3.063], [4.444, 3.54, 2.886], [10.556, 1.371, 7.337], [2.6, 1.91, 7.707], [3.134, 4.988, 6.869], [10.887, 0.551, 9.725], [2.231, 7.458, 0.274], [8.161, 2.445, 7.485], [10.206, 2.625, 5.091], [2.627, 2.139, 1.332], [6.195, 9.192, 8.736], [7.61, 2.511, 4.923], [8.953, 9.307, 9.372], [7.858, 0.815, 9.36], [3.433, 2.268, 5.378], [1.301, 2.965, 10.0], [1.508, 3.12, 4.04], [10.718, 1.452, 2.514], [2.342, 9.096, 7.151], [7.019, 5.31, 6.327], [5.198, 2.989, 7.37], [5.568, 7.04, 10.705], [7.376, 6.548, 8.961], [7.666, 7.407, 1.276]], "Zr": [[3.196, 1.904, 3.406], [9.58, 2.28, 8.961]]}}, "structure_relaxed_by_dft": {"cubic_cell_side_angstrom": 10.87, "positions_angstrom": {"Al": [[8.188, 9.055, 1.775], [4.943, 10.271, 2.342], [10.76, 5.291, 7.763], [8.079, 6.129, 7.372], [5.781, 8.048, 1.268], [10.729, 3.076, 3.271], [10.226, 9.941, 10.422], [7.645, 10.143, 8.466], [10.193, 4.274, 0.137], [1.379, 5.278, 1.636], [9.796, 8.266, 8.154], [4.173, 1.529, 6.796], [0.833, 6.975, 10.007], [5.703, 7.446, 8.838]], "Hf": [[3.678, 6.063, 10.445], [4.403, 3.016, 0.855], [8.77, 8.831, 5.245], [2.85, 6.998, 7.299], [5.074, 4.851, 6.721], [0.724, 1.725, 0.589], [1.22, 2.382, 5.931], [8.798, 1.245, 5.897], [0.799, 7.016, 4.711], [5.068, 7.797, 4.705], [7.238, 5.484, 10.681], [2.56, 9.77, 5.011], [2.42, 3.657, 8.573], [6.424, 2.166, 8.907], [2.555, 9.365, 10.829], [10.828, 10.362, 2.923], [1.042, 10.646, 7.839], [5.485, 5.168, 2.99], [4.297, 9.768, 7.953], [8.428, 4.204, 5.125], [9.067, 6.299, 2.764]], "O": [[9.659, 4.473, 3.522], [7.218, 3.873, 9.612], [0.439, 3.73, 1.613], [10.591, 9.379, 7.102], [2.06, 5.944, 9.034], [9.719, 2.507, 0.1], [4.823, 5.905, 8.445], [1.155, 10.452, 0.994], [4.042, 10.694, 6.144], [9.641, 6.888, 4.757], [2.833, 7.593, 5.088], [5.79, 4.691, 0.999], [4.668, 1.07, 2.343], [1.404, 0.344, 5.923], [4.304, 9.478, 3.818], [2.788, 10.523, 9.213], [0.364, 5.754, 0.265], [0.836, 3.856, 7.27], [3.762, 8.034, 9.143], [5.171, 7.13, 2.659], [9.355, 5.08, 6.757], [10.398, 6.766, 8.777], [4.865, 5.713, 4.838], [9.44, 10.688, 4.464], [3.106, 5.176, 1.334], [7.401, 5.387, 3.578], [3.797, 4.034, 10.006], [4.826, 7.874, 6.794], [6.94, 8.392, 4.742], [5.46, 1.885, 10.594], [8.006, 10.39, 6.719], [8.551, 7.768, 7.006], [9.489, 10.037, 1.132], [0.926, 6.48, 6.652], [9.97, 4.322, 9.193], [0.627, 8.795, 9.831], [8.845, 5.158, 0.957], [6.545, 9.601, 1.93], [0.706, 8.951, 4.303], [0.612, 6.249, 2.888], [1.998, 0.137, 3.459], [4.288, 9.244, 1.007], [5.244, 0.681, 8.056], [9.227, 8.499, 3.061], [4.465, 3.484, 2.937], [10.542, 1.359, 7.276], [2.578, 1.879, 7.676], [3.104, 4.981, 6.825], [0.002, 0.534, 9.668], [2.255, 7.408, 0.288], [8.169, 2.485, 7.444], [10.156, 2.633, 5.067], [2.58, 2.199, 1.29], [6.177, 9.163, 8.733], [7.552, 2.475, 4.894], [8.949, 9.261, 9.351], [7.896, 0.826, 9.291], [3.392, 2.237, 5.349], [1.189, 2.926, 9.888], [1.481, 3.119, 4.004], [10.659, 1.441, 2.51], [2.351, 9.07, 7.132], [6.984, 5.305, 6.296], [5.141, 2.999, 7.342], [5.542, 7.023, 10.683], [7.315, 6.551, 8.904], [7.632, 7.405, 1.287]], "Zr": [[3.13, 1.925, 3.379], [9.619, 2.299, 8.917]]}}, "run_times": ["melt and quench on the learned potential PET-MAD-S 1.6 (with VASP's single points, to correct its pressure), 6 runs (99 to 104 atoms): 6,764 to 10,168 s each on 4 vCPUs (AMD EPYC).", "r²SCAN+rVV10 relaxation in VASP, 6 runs (99 to 104 atoms): 363 to 1,380 s each on 16 vCPUs (AMD EPYC, Intel Xeon).", "r²SCAN response to a field in VASP, 4 runs (99 to 104 atoms): 1,515 to 2,957 s each on 16 vCPUs (AMD EPYC).", "r²SCAN+rVV10 force constants in VASP, 4 runs (99 to 104 atoms): 674 to 920 s each on 16 vCPUs (AMD EPYC, Intel Xeon).", "r²SCAN+rVV10 elastic constants in VASP, 6 runs (99 to 104 atoms): 789 to 1,948 s each on 16 vCPUs (AMD EPYC, Intel Xeon).", "HSE06 levels in VASP, 4 runs (99 to 104 atoms): 140 to 314 s each on 16 vCPUs (AMD EPYC, Intel Xeon).", "r²SCAN optical spectrum in VASP, 4 runs (99 to 104 atoms): 395 to 985 s each on 16 vCPUs (AMD EPYC, Intel Xeon).", "r²SCAN response to a field in VASP (again, by damped steps, as the Born charges had missed their sum rule) (104 atoms): 3,103 s on 16 vCPUs (Intel Xeon)."]}